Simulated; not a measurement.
{"material": "amorphous Si₅₂Ca₂₉P₁₁B₈ oxide", "family": "silicate glasses and oxynitrides", "design": {"base": "Si", "second": "B", "second_percent": 8, "third": "Ca", "third_percent": 29, "fourth": "P", "fourth_percent": 11, "nitrogen": 0}, "nominal_atomic_percent": {"B": 2.94, "Ca": 10.64, "O": 63.3, "P": 4.04, "Si": 19.08}, "method": "The learned potential PET-MAD-S 1.6 cooled 6 melts of about 100 atoms (starting temperature 3800 to 4400 K) at 100 to 120 K/ps, with its pressure corrected to DFT's, to 45% of their starting temperature, and then to 300 K in a few ps. r²SCAN+rVV10 then relaxed each glass's atoms and volume at 0 K. Springs kept the hot anions from pairing. So fast a quench leaves more disorder than a real glass has, and the composition may really crystallise or unmix. VASP then calculated the cells in r²SCAN+rVV10 at one k-point, without spin. A learned potential proposes how the ions follow a strain or a field, and directions in which it slides are pinned. That can leave one cell's modulus a fifth too high. The moduli are Voigt's averages, an upper bound. Neighbours are counted within 1.32 times the cation's usual distance to its three nearest anions, and their means are over the cations. The mean bond length averages each kind of bond's median. The formation energy is from the elements' crystals and molecules, with no correction. The electrons' responses are plain r²SCAN's. The spectrum is of independent electrons on a finer mesh, with the empty bands raised by HSE06's shift. Tauc's line is fitted where α is 30,000 to 200,000 per cm, and no gap is given where it ends well below the cells' lowest transitions. The index is at 633 nm, from ε∞ in a finite field, with that spectrum's dispersion.", "check_against_measurements": {"summary": "Against measurements on dense films and bulk glasses of oxides and oxynitrides, this method's mean error, and its root-mean-square error in a change, were: density 1% low and 5% (45 cases); Young's modulus 18% low and 21% (29 cases); index 1% high and 3% (34 cases); dielectric constant κ 3% low and 37% (76 cases); Tauc gap 13% low and 23% (31 cases, and 1 with no value). Over amorphous materials of all sorts, they were 1% high and 2% for 50 bond lengths, and 1% high and 13% for 53 coordination numbers. No formation energy or thermal conductivity was compared.", "properties": {"density": {"bar": "met", "least_change_taken_as_resolved": "12%"}, "Young's modulus": {"bar": "missed, with an error in a change of 21% (23% among films), against a bar of 11% and 64% for predicting no change", "least_change_taken_as_resolved": "26%"}, "refractive index": {"bar": "missed, with an error in a change of 4.1% among films, against a bar of 3.5% and 19% for predicting no change", "least_change_taken_as_resolved": "7%"}, "dielectric constant κ": {"bar": "missed, with an error in a change of 37% (45% among films), against a bar of 15% and 90% for predicting no change", "least_change_taken_as_resolved": "45%"}, "Tauc gap": {"bar": "missed, with an error in a change of 23%, against a bar of 9% and 39% for predicting no change", "least_change_taken_as_resolved": "26%"}, "mean bond length": {"bar": "missed, with an error in a change of 2.7% among films, against a bar of 2% and 22% for predicting no change", "least_change_taken_as_resolved": "4%"}, "mean coordination number": {"bar": "missed, with an error in a change of 13% (15% among films), against a bar of 10% and 69% for predicting no change", "least_change_taken_as_resolved": "17%"}}}, "density_g_per_cm3": {"mean": 2.569, "standard_error": 0.029, "cells": 6}, "youngs_modulus_gpa": {"mean": 57.095, "standard_error": 2.979, "cells": 5}, "refractive_index": {"mean": 1.563, "standard_error": 0.008, "cells": 4}, "static_dielectric_constant": {"mean": 6.7, "standard_error": 0.412, "cells": 4}, "tauc_gap_ev": {"mean": 6.876, "standard_error": 0.049, "cells": 4}, "mean_coordination": {"mean": 4.466, "standard_error": 0.058, "cells": 6}, "mean_bond_length_angstrom": {"mean": 1.887, "standard_error": 0.016, "cells": 6}, "formation_energy_ev_per_atom": {"mean": -3.002, "standard_error": 0.01, "cells": 6}, "neighbours": {"B": {"O": {"number": 3.167, "median_distance_angstrom": 1.388}}, "Ca": {"O": {"number": 5.841, "median_distance_angstrom": 2.376}}, "O": {"B": {"number": 0.151, "median_distance_angstrom": 1.388}, "Ca": {"number": 0.974, "median_distance_angstrom": 2.376}, "P": {"number": 0.254, "median_distance_angstrom": 1.536}, "Si": {"number": 1.209, "median_distance_angstrom": 1.628}}, "P": {"O": {"number": 4.0, "median_distance_angstrom": 1.536}}, "Si": {"O": {"number": 4.009, "median_distance_angstrom": 1.628}}}, "spectrum": {"note": "Near and below the gap it includes the defect states that so fast a quench leaves.", "photon_energy_ev": [5.9, 6.4, 6.9, 7.4, 7.9, 8.4, 8.9, 9.4, 9.9], "epsilon_2": [0.0, 0.007, 0.045, 0.114, 0.235, 0.474, 0.859, 1.369, 1.796]}, "notes_on_the_results": {"remarks": ["Cell 5 gave no elastic constants. They came out unstable, which this method's noise can cause.", "HSE06's highest filled and lowest empty levels at Γ, which may be a defect's, lie 5.97, 5.86, 6.07, 6.04 eV apart in the cells. It puts the six levels on each side of the gap 1.20 eV further apart, on average, than r²SCAN does.", "Tauc's line is fitted to the cells' mean r²SCAN spectrum of independent electrons, raised by that much, where α is 30,000 to 200,000 cm⁻¹. α first reaches 10,000 cm⁻¹ at 6.95 eV and 100,000 cm⁻¹ at 8.40 eV.", "The cells' own indices are 1.575, 1.556, 1.543, 1.579, and those cells' mean density is 2.573 g/cm³."]}, "run_times": ["melt and quench on the learned potential PET-MAD-S 1.6 (with VASP's single points, to correct its pressure), 6 runs (98 to 101 atoms): 6,614 to 8,567 s each on 4 vCPUs (AMD EPYC).", "r²SCAN+rVV10 relaxation in VASP, 6 runs (98 to 101 atoms): 311 to 1,394 s each on 16 vCPUs (AMD EPYC, Intel Xeon).", "r²SCAN response to a field in VASP, 4 runs (98 to 101 atoms): 1,269 to 1,891 s each on 16 vCPUs (AMD EPYC).", "r²SCAN response to a field in VASP (again, by damped steps, as the Born charges had missed their sum rule), 2 runs (98 to 101 atoms): 1,033 to 2,624 s each on 16 vCPUs (AMD EPYC, Intel Xeon).", "r²SCAN+rVV10 force constants in VASP, 4 runs (98 to 101 atoms): 457 to 1,129 s each on 16 vCPUs (AMD EPYC, Intel Xeon).", "r²SCAN+rVV10 elastic constants in VASP, 5 runs (98 to 101 atoms): 676 to 1,458 s each on 16 vCPUs (AMD EPYC).", "HSE06 levels in VASP, 4 runs (98 to 101 atoms): 155 to 291 s each on 16 vCPUs (AMD EPYC, Intel Xeon).", "r²SCAN optical spectrum in VASP, 4 runs (98 to 101 atoms): 636 to 749 s each on 16 vCPUs (AMD EPYC, Intel Xeon).", "r²SCAN+rVV10 elastic constants in VASP, with no result: 778 s on 16 vCPUs (AMD EPYC)."]}